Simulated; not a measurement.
{"formula": "Sr2CaMg3", "space_group": "P4/mmm", "property": "orbital make-up of the electronic states", "method": {"name": "r²SCAN, with Löwdin's projections of the states", "program": "our DFT code", "known_error": "In our tests on 61 crystals, our DFT code and VASP agreed within 0.05 eV on a centre and 1 point on a share nine times in ten, but another choice of orbitals often changes a share by 10 to 60% of itself, and typically moves a centre by 0.1 eV, or by 0.3 for an early metal's d and 0.7 for a metal's p."}, "notes": ["Our DFT code projects the states on free atoms' orbitals, made orthogonal by Löwdin's method, and our own script averages over energy, so counts and shares are approximate.", "Densities of states are of both spins, and are converged to about 5%, except beside narrow peaks and in dips. Those at the Fermi level are averaged over about 0.1 eV, so beside a steep edge they take in its tail.", "The empty d shells of Sr and Ca are projected on for the shares, and not for the counts.", "The d shells of Sr and Ca are wide enough to take in part of the neighbours' states, so their weight at the Fermi level can be too high."], "caution": "Some of these results are doubtful; see the notes after them.", "values": {"states_at_the_fermi_level_per_eV_per_atom": 0.87, "mean_states_per_eV_per_atom_in_ranges_from_the_fermi_level": {"−1.5 to 0 eV": 0.62, "−0.3 to 0 eV": 0.89, "0 to 0.3 eV": 0.76, "0 to 1.5 eV": 0.66}, "shares_at_the_fermi_level_percent": {"Sr 4d": 40, "Ca 3d": 16, "the rest": 43}, "states_at_the_fermi_level_per_eV_per_atom_of_its_element": {"Sr 4d": 1.05, "Ca 3d": 0.85}}, "structure": {"cell": {"a": 4.117, "c": 12.418}, "sites": [["Sr", "2g", 0, 0, 0.3266], ["Ca", "1a", 0, 0, 0], ["Mg", "1d", 0.5, 0.5, 0.5], ["Mg", "2h", 0.5, 0.5, 0.1484]], "relaxed_in": "r²SCAN", "starting_structure": "a calculated one from the Alexandria database"}, "ground_state": {"method": "r²SCAN", "program": "our DFT code", "energy_above_hull_meV_per_atom": 38, "magnetic_order": "none"}, "notes_on_the_results": {"notes": ["This analysis names no shell of its elements.", "Within 1.5 eV of the Fermi level the density of states, per eV and atom and averaged over about 0.1 eV, is highest (0.99) at −0.35 eV. Within 1.5 eV of the Fermi level it is lowest (0.34) at the lower end of that range.", "The rest of the states lies in shells that aren't named, such as most elements' outer s, or in no orbital, as between the atoms. At the Fermi level it is so large that the named shells are a poor description. Most metals' empty p shells aren't projected on, so their neighbours' counts and shares take in part of that weight."]}, "run_times": {"this_property": ["Our DFT code, r²SCAN single point with density of states (6 atoms, 243 k-points, 1,536-point k-mesh for the density of states): 33 s on 4 vCPUs (AMD EPYC)."]}}